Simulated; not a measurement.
{"formula": "BaGe2", "space_group": "Pnma", "property": "infrared spectrum", "method": {"name": "r²SCAN, from the harmonic vibrations at Γ and the Born charges", "program": "dft", "known_error": "In our tests of r²SCAN on 200 measured infrared and Raman lines of 41 crystals, half of the frequencies were within 1.6% and nine in ten within 7%, soft ones worst, but no intensity was compared with a measurement."}, "notes": ["By symmetry, the optical modes are 11Ag + 7B1g + 11B2g + 7B3g, seen in Raman spectra alone; 10B1u + 6B2u + 10B3u, seen in infrared spectra alone; and 7Au, seen in neither.", "Only a few kinds of bond are examined in naming a mode's motion, so it may also stretch others.", "The lines are at their harmonic, transverse frequencies. Stability away from Γ wasn't calculated. Intensities are areas, averaged over directions and for a mole of the formula as it's written. A relative one has the largest as 100, and is null where symmetry forbids the line. Brackets give the direction of the field that is absorbed. Only the main shares of the kinetic energy are given."], "values": {"infrared_active_lines": 26, "strongest_line_cm-1": 96, "its_intensity_km_per_mol": 90.8, "total_intensity_km_per_mol": 346, "highest_polar_longitudinal_frequency_cm-1": 288, "lines": [{"frequency_cm-1": 44, "symmetry": "B1g", "relative_intensity": null, "raman_active": true, "kinetic_energy": "Ge 51%, Ba 49%"}, {"frequency_cm-1": 47, "symmetry": "Ag", "relative_intensity": null, "raman_active": true, "kinetic_energy": "Ba 51%, Ge 49%"}, {"frequency_cm-1": 47, "symmetry": "B1u (∥ c)", "relative_intensity": 0, "raman_active": false, "kinetic_energy": "Ba 58%, Ge 42%"}, {"frequency_cm-1": 50, "symmetry": "Au", "relative_intensity": null, "raman_active": false, "kinetic_energy": "Ge 55%, Ba 45%"}, {"frequency_cm-1": 51, "symmetry": "B3g", "relative_intensity": null, "raman_active": true, "kinetic_energy": "Ge 54%, Ba 46%"}, {"frequency_cm-1": 53, "symmetry": "Ag", "relative_intensity": null, "raman_active": true, "kinetic_energy": "Ge 51%, Ba 49%"}, {"frequency_cm-1": 57, "symmetry": "B2u (∥ b)", "relative_intensity": 2, "raman_active": false, "kinetic_energy": "Ge 85%", "motion": "turns Ge₄ groups"}, {"frequency_cm-1": 57, "symmetry": "Au", "relative_intensity": null, "raman_active": false, "kinetic_energy": "Ge 90%", "motion": "turns Ge₄ groups"}, {"frequency_cm-1": 59, "symmetry": "B2g", "relative_intensity": null, "raman_active": true, "kinetic_energy": "Ba 74%, Ge 26%"}, {"frequency_cm-1": 60, "symmetry": "Au", "relative_intensity": null, "raman_active": false, "kinetic_energy": "Ge 59%, Ba 41%"}, {"frequency_cm-1": 60, "symmetry": "B3g", "relative_intensity": null, "raman_active": true, "kinetic_energy": "Ge 74%, Ba 26%", "motion": "turns Ge₄ groups"}, {"frequency_cm-1": 63, "symmetry": "B1g", "relative_intensity": null, "raman_active": true, "kinetic_energy": "Ba 50%, Ge 50%"}, {"frequency_cm-1": 63, "symmetry": "B2g", "relative_intensity": null, "raman_active": true, "kinetic_energy": "Ge 58%, Ba 42%", "motion": "shifts Ge₄ groups"}, {"frequency_cm-1": 64, "symmetry": "Ag", "relative_intensity": null, "raman_active": true, "kinetic_energy": "Ba 87%"}, {"frequency_cm-1": 65, "symmetry": "B2u (∥ b)", "relative_intensity": 0, "raman_active": false, "kinetic_energy": "Ge 92%", "motion": "turns Ge₄ groups"}, {"frequency_cm-1": 66, "symmetry": "B1g", "relative_intensity": null, "raman_active": true, "kinetic_energy": "Ge 93%", "motion": "turns Ge₄ groups"}, {"frequency_cm-1": 67, "symmetry": "Ag", "relative_intensity": null, "raman_active": true, "kinetic_energy": "Ba 69%, Ge 31%"}, {"frequency_cm-1": 68, "symmetry": "B3u (∥ a)", "relative_intensity": 7, "raman_active": false, "kinetic_energy": "Ba 88%"}, {"frequency_cm-1": 68, "symmetry": "B1u (∥ c)", "relative_intensity": 0, "raman_active": false, "kinetic_energy": "Ge 54%, Ba 46%"}, {"frequency_cm-1": 69, "symmetry": "B3g", "relative_intensity": null, "raman_active": true, "kinetic_energy": "Ge 92%", "motion": "turns Ge₄ groups"}, {"frequency_cm-1": 71, "symmetry": "B2g", "relative_intensity": null, "raman_active": true, "kinetic_energy": "Ba 72%, Ge 28%"}, {"frequency_cm-1": 71, "symmetry": "B3u (∥ a)", "relative_intensity": 13, "raman_active": false, "kinetic_energy": "Ba 53%, Ge 47%"}, {"frequency_cm-1": 75, "symmetry": "B3g", "relative_intensity": null, "raman_active": true, "kinetic_energy": "Ba 69%, Ge 31%"}, {"frequency_cm-1": 76, "symmetry": "B3u (∥ a)", "relative_intensity": 2, "raman_active": false, "kinetic_energy": "Ba 61%, Ge 39%"}, {"frequency_cm-1": 78, "symmetry": "Au", "relative_intensity": null, "raman_active": false, "kinetic_energy": "Ba 58%, Ge 42%"}, {"frequency_cm-1": 79, "symmetry": "B1g", "relative_intensity": null, "raman_active": true, "kinetic_energy": "Ge 68%, Ba 32%", "motion": "turns Ge₄ groups"}, {"frequency_cm-1": 80, "symmetry": "Ag", "relative_intensity": null, "raman_active": true, "kinetic_energy": "Ge 59%, Ba 41%"}, {"frequency_cm-1": 80, "symmetry": "B1u (∥ c)", "relative_intensity": 11, "raman_active": false, "kinetic_energy": "Ge 57%, Ba 43%"}, {"frequency_cm-1": 80, "symmetry": "B2g", "relative_intensity": null, "raman_active": true, "kinetic_energy": "Ge 70%, Ba 30%"}, {"frequency_cm-1": 81, "symmetry": "B3u (∥ a)", "relative_intensity": 19, "raman_active": false, "kinetic_energy": "Ba 64%, Ge 36%"}, {"frequency_cm-1": 84, "symmetry": "B2g", "relative_intensity": null, "raman_active": true, "kinetic_energy": "Ba 52%, Ge 48%"}, {"frequency_cm-1": 85, "symmetry": "B2u (∥ b)", "relative_intensity": 21, "raman_active": false, "kinetic_energy": "Ba 80%, Ge 20%"}, {"frequency_cm-1": 89, "symmetry": "B3g", "relative_intensity": null, "raman_active": true, "kinetic_energy": "Ge 56%, Ba 44%"}, {"frequency_cm-1": 90, "symmetry": "B3u (∥ a)", "relative_intensity": 17, "raman_active": false, "kinetic_energy": "Ge 64%, Ba 36%"}, {"frequency_cm-1": 91, "symmetry": "Ag", "relative_intensity": null, "raman_active": true, "kinetic_energy": "Ge 52%, Ba 48%"}, {"frequency_cm-1": 92, "symmetry": "B1u (∥ c)", "relative_intensity": 36, "raman_active": false, "kinetic_energy": "Ge 54%, Ba 46%"}, {"frequency_cm-1": 94, "symmetry": "B2g", "relative_intensity": null, "raman_active": true, "kinetic_energy": "Ba 61%, Ge 39%"}, {"frequency_cm-1": 96, "symmetry": "B2u (∥ b)", "relative_intensity": 100, "raman_active": false, "kinetic_energy": "Ge 55%, Ba 45%"}, {"frequency_cm-1": 98, "symmetry": "B1u (∥ c)", "relative_intensity": 2, "raman_active": false, "kinetic_energy": "Ba 93%"}, {"frequency_cm-1": 99, "symmetry": "Au", "relative_intensity": null, "raman_active": false, "kinetic_energy": "Ge 54%, Ba 46%"}, {"frequency_cm-1": 99, "symmetry": "B1g", "relative_intensity": null, "raman_active": true, "kinetic_energy": "Ba 60%, Ge 40%"}, {"frequency_cm-1": 101, "symmetry": "B3u (∥ a)", "relative_intensity": 61, "raman_active": false, "kinetic_energy": "Ge 54%, Ba 46%"}, {"frequency_cm-1": 102, "symmetry": "B1u (∥ c)", "relative_intensity": 69, "raman_active": false, "kinetic_energy": "Ba 60%, Ge 40%"}, {"frequency_cm-1": 104, "symmetry": "Ag", "relative_intensity": null, "raman_active": true, "kinetic_energy": "Ge 50%, Ba 50%"}, {"frequency_cm-1": 104, "symmetry": "B2g", "relative_intensity": null, "raman_active": true, "kinetic_energy": "Ba 64%, Ge 36%"}, {"frequency_cm-1": 158, "symmetry": "B3u (∥ a)", "relative_intensity": 4, "raman_active": false, "kinetic_energy": "Ge 98%", "motion": "stretches Ge–Ge antisymmetrically"}, {"frequency_cm-1": 158, "symmetry": "Ag", "relative_intensity": null, "raman_active": true, "kinetic_energy": "Ge 95%", "motion": "stretches Ge–Ge antisymmetrically"}, {"frequency_cm-1": 160, "symmetry": "B1u (∥ c)", "relative_intensity": 0, "raman_active": false, "kinetic_energy": "Ge 98%", "motion": "stretches Ge–Ge antisymmetrically"}, {"frequency_cm-1": 162, "symmetry": "B2g", "relative_intensity": null, "raman_active": true, "kinetic_energy": "Ge 97%", "motion": "stretches Ge–Ge antisymmetrically"}, {"frequency_cm-1": 167, "symmetry": "Au", "relative_intensity": null, "raman_active": false, "kinetic_energy": "Ge 99%", "motion": "stretches Ge–Ge antisymmetrically"}, {"frequency_cm-1": 168, "symmetry": "B2u (∥ b)", "relative_intensity": 0, "raman_active": false, "kinetic_energy": "Ge 97%", "motion": "stretches Ge–Ge antisymmetrically"}, {"frequency_cm-1": 169, "symmetry": "B1g", "relative_intensity": null, "raman_active": true, "kinetic_energy": "Ge 98%", "motion": "stretches Ge–Ge antisymmetrically"}, {"frequency_cm-1": 170, "symmetry": "B3g", "relative_intensity": null, "raman_active": true, "kinetic_energy": "Ge 95%", "motion": "stretches Ge–Ge antisymmetrically"}, {"frequency_cm-1": 201, "symmetry": "B1u (∥ c)", "relative_intensity": 10, "raman_active": false, "kinetic_energy": "Ge 99%", "motion": "stretches Ge–Ge"}, {"frequency_cm-1": 203, "symmetry": "B2g", "relative_intensity": null, "raman_active": true, "kinetic_energy": "Ge 99%", "motion": "stretches Ge–Ge"}, {"frequency_cm-1": 203, "symmetry": "B3u (∥ a)", "relative_intensity": 0, "raman_active": false, "kinetic_energy": "Ge 100%", "motion": "stretches Ge–Ge"}, {"frequency_cm-1": 204, "symmetry": "Ag", "relative_intensity": null, "raman_active": true, "kinetic_energy": "Ge 99%", "motion": "stretches Ge–Ge"}, {"frequency_cm-1": 208, "symmetry": "B2u (∥ b)", "relative_intensity": 5, "raman_active": false, "kinetic_energy": "Ge 99%", "motion": "stretches Ge–Ge"}, {"frequency_cm-1": 209, "symmetry": "Au", "relative_intensity": null, "raman_active": false, "kinetic_energy": "Ge 100%", "motion": "stretches Ge–Ge"}, {"frequency_cm-1": 209, "symmetry": "B3g", "relative_intensity": null, "raman_active": true, "kinetic_energy": "Ge 99%", "motion": "stretches Ge–Ge"}, {"frequency_cm-1": 210, "symmetry": "B1g", "relative_intensity": null, "raman_active": true, "kinetic_energy": "Ge 100%", "motion": "stretches Ge–Ge"}, {"frequency_cm-1": 217, "symmetry": "B1u (∥ c)", "relative_intensity": 0, "raman_active": false, "kinetic_energy": "Ge 99%", "motion": "stretches Ge–Ge"}, {"frequency_cm-1": 218, "symmetry": "Ag", "relative_intensity": null, "raman_active": true, "kinetic_energy": "Ge 100%", "motion": "stretches Ge–Ge"}, {"frequency_cm-1": 218, "symmetry": "B2g", "relative_intensity": null, "raman_active": true, "kinetic_energy": "Ge 100%", "motion": "stretches Ge–Ge"}, {"frequency_cm-1": 218, "symmetry": "B3u (∥ a)", "relative_intensity": 0, "raman_active": false, "kinetic_energy": "Ge 99%", "motion": "stretches Ge–Ge"}, {"frequency_cm-1": 285, "symmetry": "Ag", "relative_intensity": null, "raman_active": true, "kinetic_energy": "Ge 100%", "motion": "stretches Ge–Ge symmetrically"}, {"frequency_cm-1": 288, "symmetry": "B3u (∥ a)", "relative_intensity": 1, "raman_active": false, "kinetic_energy": "Ge 100%", "motion": "stretches Ge–Ge symmetrically"}, {"frequency_cm-1": 288, "symmetry": "B1u (∥ c)", "relative_intensity": 0, "raman_active": false, "kinetic_energy": "Ge 100%", "motion": "stretches Ge–Ge symmetrically"}, {"frequency_cm-1": 289, "symmetry": "B2g", "relative_intensity": null, "raman_active": true, "kinetic_energy": "Ge 99%", "motion": "stretches Ge–Ge symmetrically"}]}, "structure": {"cell": {"a": 9.181, "b": 6.844, "c": 11.704}, "sites": [["Ba", "4c", 0.0137, 0.25, 0.1918], ["Ba", "4c", 0.3457, 0.25, 0.9057], ["Ge", "4c", 0.1955, 0.25, 0.4608], ["Ge", "4c", 0.422, 0.25, 0.5908], ["Ge", "8d", 0.1933, 0.0647, 0.6482]], "relaxed_in": "r²SCAN", "starting_structure": "a calculated one from the Materials Project"}, "ground_state": {"method": "r²SCAN", "program": "dft", "energy_above_hull_meV_per_atom": 0, "magnetic_order": "none"}, "notes_on_the_results": {"notes": ["The Born charges, as means over directions and each element's atoms, are 2.77 for Ba and −1.39 for Ge. A line's dipole needn't follow from the mean Born charges, since their principal values run from 2.23 to 3.36 for Ba and from −2.46 to −0.53 for Ge.", "The remaining notes are on the crystal's structure and ground state.", "At its size, the gap in r²SCAN is typically 20 to 40% too narrow, by our tests, and can be under half the real one."]}, "run_times": {"this_property": ["r²SCAN DFPT Γ-point phonons, permittivity and Born charges with their ground state (24 atoms, 36 k-points, further k-points of its own for the field's response): 10 min on 16 vCPUs (AMD EPYC)."]}}